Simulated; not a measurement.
{"formula": "TaPd7", "space_group": "I4/mmm", "property": "electric field gradients and quadrupole couplings", "method": {"name": "r²SCAN", "program": "our DFT code", "known_error": "In our tests on 74 crystals, 83 quadrupole couplings of various elements lay typically 10% from the measured ones, and within 25% four times in five, though small ones can be far off."}, "notes": ["The gradients are for atoms at rest. Vzz is the tensor's principal value of largest size. A coupling is the size of eQVzz/h, for the isotope's tabulated quadrupole moment Q (Stone, IAEA, INDC(NDS)-0833, 2021). A site's number counts its element's sites in the structure's order.", "Spin–orbit coupling is left out, which can move the gradients at and beside Ta. In our tests it moved some heavy elements' by next to nothing, and Bi's in Bi₂Se₃ by over half."], "caution": "Some of these results are doubtful; see the notes after them.", "structure": {"cell": {"a": 3.951, "c": 15.467}, "sites": [["Ta", "2a", 0, 0, 0], ["Pd", "2b", 0, 0, 0.5], ["Pd", "4e", 0, 0, 0.2518], ["Pd", "8g", 0, 0.5, 0.1208]], "relaxed_in": "r²SCAN", "starting_structure": "a calculated one from the Alexandria database"}, "values": {"sites": {"Ta": {"Vzz_1e21_V_per_m2": -3.58, "asymmetry": 0.0, "isotope": "181Ta", "quadrupole_coupling_size_MHz": 274, "highest_NQR_line_MHz": 58.7}, "Pd1": {"Vzz_1e21_V_per_m2": -8.56, "asymmetry": 0.0, "Vzz_axis": "along c", "isotope": "105Pd", "quadrupole_coupling_size_MHz": 137, "highest_NQR_line_MHz": 41.0}, "Pd2": {"Vzz_1e21_V_per_m2": -0.5, "asymmetry": 0.0, "Vzz_axis": "along c", "isotope": "105Pd", "quadrupole_coupling_size_MHz": 8.0, "highest_NQR_line_MHz": 2.4}, "Pd3": {"Vzz_1e21_V_per_m2": -6.21, "asymmetry": 0.02, "Vzz_axis": "at right angles to c", "isotope": "105Pd", "quadrupole_coupling_size_MHz": 99.1, "highest_NQR_line_MHz": 29.7}}}, "ground_state": {"method": "r²SCAN", "program": "our DFT code", "energy_above_hull_meV_per_atom": 20, "magnetic_order": "none"}, "notes_on_the_results": {"notes": ["At Pd2, a coarser mesh of k-points changes the gradient by 13%.", "By Löwdin's projections, Pd1's d orbitals hold 9.24 electrons, and dxy + dx²−y² − (dxz + dyz)/2 − dz² is −0.09, with z along the axis of Vzz; Pd2's d orbitals hold 9.37 electrons, and dxy + dx²−y² − (dxz + dyz)/2 − dz² is −0.03, with z along the axis of Vzz; Pd3's d orbitals hold 9.27 electrons, and dxy + dx²−y² − (dxz + dyz)/2 − dz² is −0.07, with z along the axis of Vzz. These counts move charge from anions to cations, so they compare only between sites with like neighbours, and to about 0.03 electron. A positive imbalance makes Vzz more positive, but uneven p orbitals, which aren't counted, often outweigh it.", "The gradient at Pd1, Pd2 and Pd3 is what is left of large parts that cancel. In our repeats of gradients over 0.3 × 10²¹ V/m² that passed our other checks, our DFT code's and VASP's sizes differed by over a quarter at 3 of 36 sites of Pd and 12 of 55 of Pt.", "At Ta, a coarser mesh of k-points may change the gradient by up to a quarter, or by 0.04 × 10²¹ V/m² where it is small."]}, "run_times": {"this_property": ["Our DFT code, r²SCAN single point with electric field gradients (8 atoms, 3,456 k-points): 21 s on 16 vCPUs (AMD EPYC).", "Our DFT code, r²SCAN single point with electric field gradients (8 atoms, 1,728 k-points): 23 s on 4 vCPUs (AMD EPYC).", "Our DFT code, r²SCAN single point (8 atoms, 800 k-points): 16 s on 4 vCPUs (AMD EPYC).", "Together these used 8.2 vCPU-minutes."]}}